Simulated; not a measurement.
{"formula": "PbSn3Te4", "space_group": "Pm-3m", "property": "barrier to an ion's migration", "of": {"ion": "Sn", "charge": 2, "mechanism": "vacancy", "path": "the easiest"}, "method": {"name": "r²SCAN+rVV10 in a supercell, on paths from nudged elastic bands in the learned potential PET-MAD", "program": "The DFT code, with UPET 0.3.1 and ASE 3.30 for the paths", "known_error": "For doubly charged ions in crystals without moments we have compared only four barriers with measurements, which plain r²SCAN missed by 0.1 to 0.3 eV, three of them too low."}, "notes": ["The barrier is the least energy, above the lowest form of one isolated vacancy, at which the hops that were found join into an endless path. The energy to make the vacancy, its binding to other defects, and zero-point motion are left out.", "The potential's own values and the size corrections come from structures that the learned potential PET-MAD relaxed and DFT didn't. The potential was trained on r²SCAN, and has no notion of charge.", "Each energy has its own size correction, for the strain between the defect and its periodic copies, which the potential finds in a cell of 256 atoms. By a sum over point charges, the charge's interaction with its copies makes the barrier too high by about 0.4 eV divided by the static permittivity, which wasn't calculated.", "Fixed settings of the search for hops, unless a run says otherwise: BFGS relaxes the defect's forms to 0.015 eV/Å or for 150 steps, whichever comes first. A band starts with 5 to 9 images between its ends, and has springs of 1 eV/Å² and the improved tangent. FIRE moves it to 0.3 eV/Å or for 25 steps, and then, with its top image climbing and looser limits for the others, to 0.04 eV/Å or for 80 steps. A band that passes a resting place is split there. A top image that hasn't settled is then moved on its own, by BFGS. A hop is given up if its ends relax to other places, if over 0.12 eV/Å is left on its top image, or if an atom jumps over 2.2 Å between images. In a larger cell BFGS relaxes each form and saddle to 0.01 eV/Å or for 110 steps, with a saddle kept from moving along its band. Any band still running 120 minutes into the search is stopped, and so is any relaxation at 180 minutes.", "Fixed settings of DFT's correction of a hop: it takes up to 10 quasi-Newton steps, which start from the potential's force constants and move no atom over 0.2 Å. They end once the next is predicted to change the energy by under 0.02 eV, or 0.06 after the last that is allowed, and that change is added. A saddle whose first forces reach 0.15 eV/Å (rms) is also tested by a step off it, if any step is left.", "The values leave out spin–orbit coupling.", "The remaining notes are on the crystal's structure and ground state.", "Without spin–orbit coupling, the gap in r²SCAN+rVV10 of a compound of Pb, Bi or Po can be far wider than the real one, as it is in PbTe and Bi₂Te₃."], "caution": "Some of these results are doubtful; see the notes after them.", "values": {"barrier_eV": 1.33, "path_crosses_the_crystal": "in all three directions", "hops_calculated_in_DFT": [{"between": "two Sn sites", "length_Å": 4.51, "direction": "along ⟨110⟩", "saddle_above_the_lowest_form_eV": 1.33}], "neighbours_of_the_moving_ion": {"at_the_limiting_saddle": "4 Te at 2.91 to 3.15 Å and 1 Pb at 3.49 Å", "nearest_other_atom_there": "Sn at 3.19 Å", "nearest_Te_there_had_they_not_moved": "2.34 to 3.21 Å", "nearest_Te_when_it_is_on_its_lattice_site": "6 at 3.19 Å"}, "size_correction_in_the_barrier_eV": 0.12, "by_the_learned_potential_alone": {"barrier_eV": 1.32, "energies_along_the_limiting_hop_without_size_correction_eV": [0.02, 0.08, 0.35, 1.05, 1.19, 1.18, 1.2, 0.98, 0.3, 0.09, 0.02], "limiting_hop_bows_by_Å": 1.1}}, "structure": {"cell": {"a": 6.375}, "sites": [["Pb", "1a", 0, 0, 0], ["Sn", "3c", 0, 0.5, 0.5], ["Te", "1b", 0.5, 0.5, 0.5], ["Te", "3d", 0.5, 0, 0]], "relaxed_in": "r²SCAN+rVV10", "starting_structure": "an ordered model of a disordered alloy, made by putting other elements into a structure from the Materials Project or the Crystallography Open Database and relaxing it with the learned potential PET-OMat"}, "ground_state": {"method": "r²SCAN+rVV10", "program": "dft", "energy_above_hull_meV_per_atom": 5, "magnetic_order": "none"}, "notes_on_the_results": {"notes": ["The supercell has 64 atoms and repeats every 12.7 Å, with the crystal's lattice held. The vacancy is made by removing Sn²⁺, against a uniform background charge, so no polaron goes with it. The crystal's gap is too narrow to tell whether the vacancy keeps that charge, or passes some of it to the bands.", "On the potential's vacancy and saddle, r²SCAN+rVV10 found forces of 0.10 eV/Å (rms). Relaxing them in r²SCAN+rVV10 moved atoms by up to 0.37 Å. That took 3 steps for the vacancy and 5 steps for the saddle.", "To the potential this lattice is squeezed, with a mean pressure of 1.0 GPa, which can shift its own values.", "In the supercell the potential has 1.20 eV for the saddle that limits its own easiest path, and on the same structures, with no atom moved, a second potential, PET-OMat, has 1.12 eV.", "The search follows a limited number of forms and hops, and can miss a lower path. Of 3 candidate hops, 1 was followed to a saddle."]}, "run_times": {"this_property": ["The learned potential PET-MAD, relaxations and nudged elastic bands for a vacancy's hops (63 atoms, at least 1 path, minima and saddles relaxed again with 255 atoms): 2.0 min on 16 vCPUs (AMD EPYC).", "The learned potential PET-MAD, finite-difference Hessian to precondition DFT's steps, 2 runs (63 atoms): 42 to 44 s each on 4 vCPUs (AMD EPYC).", "r²SCAN+rVV10 single point, 10 runs (63 atoms, 4 k-points, charged cell): 19 to 29 s each on 16 vCPUs (AMD EPYC), summing to 3.9 min.", "Together these used 1.7 vCPU-hours."]}}